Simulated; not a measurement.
{"what": "Modifying a surface, as before an etch: H replaced by I, on 4H-SiC(0001), with one H on each top Si atom", "coverage": "12 exchanges in the cell, which is 12.2 per nm², or 1 for each (1×1) cell of the unreconstructed face", "series": "The coverage changes, through 1, 3, 6, 9 and 12 in the cell.", "method": "Plane-wave PAW DFT in our DFT code, with a smooth cutoff centred on 570 eV, a Γ-centred 3×3 mesh, a dipole correction, and Gaussian smearing of 0.02 eV, extrapolated to zero. Slabs and gases were relaxed in r²SCAN+rVV10. RPBE, rev-vdW-DF2 and HSE06 are single points on the r²SCAN+rVV10 structures and lattice, and of those only rev-vdW-DF2 has dispersion. The cell keeps the untreated lattice, so a modified layer can be strained. Energies have no zero-point, thermal or spin–orbit terms, and none is a barrier. Each slab's energy had a search for lower electronic states, spin-polarised ones included (a lighter one in HSE06). Each gas is the lowest of a few shapes, in each functional's own lowest spin, which needn't be the measured ground state.", "starting_surface": "C₄₈H₂₄Si₄₈, over 98.3 Å². The slab was cut from the bulk crystal, with 4 bilayers and an H-capped back. The lowest bilayer and its H are held. It ends on a hexagonally stacked bilayer, which is one of this polytype's two sorts of terrace.", "search": "Basin hopping with short anneals, on the learned potentials PET-MAD-XS and PET-MAD-S (1.6), which have no spin, tried 20,847 structures, with the added atoms on the surface, in its bonds and beneath it. From the lowest, 200 more were tried on another learned potential. In at least one round the lowest there didn't count, as part of its layer had come off or stood too high. The lowest structures with other added elements were also tried here, first on a learned potential. The surface's own atoms could move, but none was added or lost beyond the exchange, which fixes only the net composition. A structure didn't count if a molecule had come off (but for a hydride that hydrogen bonds hold), if two like added atoms had bonded, if one lay among the held atoms, or if it stood over 6 Å above the starting top. DFT calculated 17 of them and relaxed 9, with PET-MAD-S choosing the optimiser's steps. The lowest in this cell needn't be the real surface's form, nor one that it can reach.", "known_errors": "This kind's check against measurements passed for structures, and missed for energies and levels. In r²SCAN+rVV10, 25 bond lengths of adatoms on metals, Si and Ge were off by a mean 1.3% (0.03 Å), and the commonest site was right in all 30 layers, though for I on Ni(100) the lowest structure was a rebuilt one, and not the measured overlayer. It overbound H, O, Cl and I on metals by a mean 12% of the bond to the free atom (0.41 eV in 14 cases, against a mark of 8%), and by 28% in the four with a halogen. On those 14, rev-vdW-DF2 erred by 12% and RPBE by 5%. They take the lowest calculated coverage, which can be below the measured one. In r²SCAN+rVV10, eight changes of a work function, ionisation energy or electron affinity were off by a mean 38% (0.51 eV, against a mark of 25%), and 11 of 12 measured signs were right. The largest error was 87% (2.6 eV), for O on diamond, where the search found a rebuilt layer that the real surface needn't have. No binding energy was checked on a semiconductor. Against nine measured enthalpies of reactions among main-group gases, the bare electronic energies were off by a mean 2% (0.16 eV) in r²SCAN+rVV10, 8% in RPBE, 5% in rev-vdW-DF2 and 2% in HSE06. Against four of tungsten's fluorides, which also lack spin–orbit coupling, r²SCAN+rVV10 overbound by a mean 7% (0.9 eV). Removal energies haven't been checked against measurements, and aren't etch rates. They can jump by several eV between coverages, with how well the hole heals. Of about 1,600 whose remaining atoms another calculation also reached, a fifth were over 10% lower with the rest in its lowest known form. RPBE's removal energies can be far below the others'. In one test each on Si, TiN and HfO₂, relaxing the slabs in RPBE at its own volume raised them by 1, 5 and 19% (up to 0.65 eV), which closed under a fifth of that difference. A second search, twice as hard and from another seed, ended over 0.05 eV a cell above or below the first in 3 of 78 plain overlayers, and in 33 of 76 rebuilt layers. Those 33 differed by a median 3% of the mean reaction energy (0.04 eV), and four by over 10%. On the same structures and one k-point, VASP differed from our DFT code by a mean 0.7% in both 173 reaction energies (0.01 eV) and 100 removal energies (0.03 eV). Lower structures can still have been missed. A rebuilt layer's shift of levels depends on the structure that its search ended in, which all the methods share. In 76 such layers a second search moved it by a mean 22% (0.24 eV) in r²SCAN+rVV10, and by up to 2 eV, with a change of sign. It moved 78 plain overlayers' shifts by a mean 4%, and seven of those by 0.05 to 0.5 eV.", "lowest_structure_in_r²SCAN+rVV10": "Back bonds broken in the cell, besides those of the atoms that were exchanged: 6. Added atoms that lie beneath a neighbour: 0. Atoms other than H, N, O, S and halogens that lie over 1.2 Å from the starting places that they best match: 2 Si (up to 5.7 Å; 2 lifted by over 1.5 Å, and at most 5.0). New bonds among the surface's own atoms: 2 Si–Si. Of the added I, 2 pairs lie only 3.19 to 3.28 Å apart, against 2.67 in I₂(g). That is beyond our limit for a bond, and they may be partly bonded or only crowded.", "reaction_energies_eV (negative is downhill)": [{"reaction": "H(surface) + HI(g) → I(surface) + H₂(g)", "mean_from_the_starting_surface": {"r²SCAN+rVV10": 0.73, "RPBE": 1.08, "rev-vdW-DF2": 0.66, "HSE06": 1.05}, "methods_on_its_sign": "they agree", "mean_from_9_to_12_in_the_cell": {"r²SCAN+rVV10": 2.31, "RPBE": 2.76, "rev-vdW-DF2": 2.17, "HSE06": 2.67}}, {"reaction": "H(surface) + 1/2 I₂(g) → I(surface) + 1/2 H₂(g)", "mean_from_the_starting_surface": {"r²SCAN+rVV10": 0.68, "RPBE": 1.04, "rev-vdW-DF2": 0.65, "HSE06": 0.97}, "methods_on_its_sign": "they agree"}], "taking_off_an_atom": {"about": "The energy to take one atom of the surface into the gas, alone or with ligands from within 5 Å. PET-MAD-S ranked up to 12 unlike atoms that have enough within that reach, mostly with only their own and the nearest others, and DFT relaxed what the easiest of those left behind. That had no further search, so each value is an upper bound on its reaction's energy in this cell. A lone atom was taken from a modified site. Bonds and moves are net changes, since a like atom can drop into the hole. Only these products were tried.", "from_this_surface": [{"leaves_as": "SiI₄(g)", "its_unpaired_electrons_in_r²SCAN+rVV10": 0, "energy_eV": {"r²SCAN+rVV10": 0.0, "RPBE": -1.45, "rev-vdW-DF2": -0.01, "HSE06": -1.01}, "methods_on_the_sign": "too near zero to tell", "bonds_cut": {"Si–Si": 1}, "its_ligands": "It had 4 of its 4 ligands already.", "atoms_tried": 2, "largest_move_of_the_rest_Å": 0.09}, {"leaves_as": "CI₄(g)", "its_unpaired_electrons_in_r²SCAN+rVV10": 0, "energy_eV": {"r²SCAN+rVV10": 4.29, "RPBE": 1.05, "rev-vdW-DF2": 3.92, "HSE06": 2.95}, "methods_on_the_sign": "they agree", "bonds_cut": {"C–Si": 3, "Si–I": 4, "C–I": 1}, "net_bonds_gained_by_the_rest": {"Si–Si": 2, "Si–I": -1}, "its_ligands": "It had 1 of its 4 ligands, and took 3 from other atoms.", "atoms_tried": 10, "largest_move_of_the_rest_Å": 4.06}], "from_the_starting_surface": [{"leaves_as": "SiH(g)", "its_unpaired_electrons_in_r²SCAN+rVV10": 1, "energy_eV": {"r²SCAN+rVV10": 8.94, "RPBE": 7.86, "rev-vdW-DF2": 8.6, "HSE06": 8.72}, "methods_on_the_sign": "they agree", "bonds_cut": {"C–Si": 3, "Si–H": 2}, "net_bonds_gained_by_the_rest": {"C–H": 1}, "its_ligands": "It had 1 of its 1 ligand, but by the net change it left 1 of those behind, and took 1 from other atoms.", "atoms_tried": 1, "largest_move_of_the_rest_Å": 1.93}]}, "the_modified_layer": {"about": "All in r²SCAN+rVV10, as means over each group. For the surface's own atoms, two numbers are the values before and after the modification. Bonds are judged by distance. A back bond joins two of the starting surface's atoms, other than H and terminal groups, and counts as broken once it's 25% longer or another atom has gone into it. ICOHP (more negative for a stronger covalent bond, and not a bond energy) and the bond order ICOBI come from our DFT code's own, still provisional projection, and compare only between bonds of the same elements. Bader's charges are left out where their basins are in doubt. Löwdin's depend on the projection, and show only trends.", "added_atoms": [{"atoms": "7 I, bonded to 1 Si", "height_over_those_Å": 1.41, "Bader_charge_e": -0.48, "Löwdin_charge_e": -0.13, "I–Si": {"length_Å": 2.569, "range_Å": [2.49, 2.71], "ICOHP_eV": -4.48, "ICOBI": 0.78}}, {"atoms": "4 I, bonded to 2 Si", "height_over_those_Å": 1.53, "Bader_charge_e": -0.4, "Löwdin_charge_e": 0.15, "I–Si": {"length_Å": 2.7, "range_Å": [2.56, 2.89], "ICOHP_eV": -3.18, "ICOBI": 0.58}}, {"atoms": "1 I, bonded to 2 C", "height_over_those_Å": 1.29, "Bader_charge_e": 0.67, "Löwdin_charge_e": 1.01, "I–C": {"length_Å": 2.16, "ICOHP_eV": -4.6, "ICOBI": 0.76}}], "lowest_and_highest_added_atom_over_the_starting_top_Å": [-0.75, 4.7], "mean_distance_to_the_nearest_like_added_atom_Å": {"I": 3.47}, "the_surface's_atoms": [{"atoms": "2 C, bonded to 1 I of the added atoms", "rise_Å": 0.07, "Bader_charge_e": [-2.89, -2.25], "change_of_Löwdin_charge_e": 0.11, "back_bonds_an_atom": {"before": 4.0, "kept": 3.0, "broken": 1.0}, "kept_back_bonds": {"to": "Si", "length_Å": [1.883, 1.896], "ICOHP_eV": [-7.08, -7.02], "ICOBI": [0.839, 0.805]}}, {"atoms": "8 Si, bonded to 1 I of the added atoms", "rise_Å": -0.06, "Bader_charge_e": [2.87, 2.71], "change_of_Löwdin_charge_e": 0.03, "back_bonds_an_atom": {"before": 3.0, "kept": 3.0}, "kept_back_bonds": {"to": "C", "length_Å": [1.879, 1.837], "ICOHP_eV": [-7.02, -7.58], "ICOBI": [0.842, 0.874]}}, {"atoms": "1 lifted Si, bonded to 3 I of the added atoms", "rise_Å": 2.42, "Bader_charge_e": [2.87, 0.44], "change_of_Löwdin_charge_e": -0.91, "back_bonds_an_atom": {"before": 3.0, "kept": 0.0, "broken": 3.0, "new": {"Si": 2.0}}}, {"atoms": "1 lifted Si, bonded to 4 I of the added atoms", "rise_Å": 4.96, "Bader_charge_e": [2.87, 1.27], "change_of_Löwdin_charge_e": -0.62, "back_bonds_an_atom": {"before": 3.0, "kept": 0.0, "broken": 3.0, "new": {"Si": 1.0}}}], "broken_back_bonds_in_the_cell": 6}, "levels_eV": {"about": "The edges are the highest filled and lowest empty levels on the mesh, from the vacuum over the top face. The whole slab's are often states of its untreated back, so the upper half's take only levels with a third or more of their weight above about the starting slab's middle, and can jump by 1 eV or more as a level crosses that share. They are a thin slab's, which may be surface states, and aren't the bulk's ionisation energy or electron affinity.", "edges": {"r²SCAN+rVV10": {"before": {"whole_slab": [-6.13, -3.29], "upper_half": [-6.39, -3.29]}, "after": {"whole_slab": [-5.72, -5.02], "upper_half": [-5.72, -5.02]}}, "HSE06": {"before": {"whole_slab": [-6.5, -3.08], "upper_half": [-6.76, -3.08]}, "after": {"whole_slab": [-6.1, -4.83], "upper_half": [-6.1, -4.83]}}}, "rise_of_the_vacuum_level_over_the_held_atoms'_potential": {"r²SCAN+rVV10": 0.87, "RPBE": 0.77, "rev-vdW-DF2": 0.77, "HSE06": 0.95}}, "other_structures": {"others_that_r²SCAN+rVV10_relaxed_to_within_0.01_to_0.2_eV_a_cell": 2}, "structure": {"about": "Relaxed in r²SCAN+rVV10, in Cartesian Å, and without its 78 deepest atoms.", "cell": [[10.652, 0.0, 0.0], [-5.326, 9.225, 0.0], [0.0, 0.0, 30.0]], "added": ["I -0.08 6.10 17.46", "I 6.54 4.15 17.30", "I -0.71 2.71 16.55", "I -3.03 7.55 16.12", "I 7.77 2.00 13.82", "I 2.73 7.59 13.80", "I -0.56 9.15 13.80", "I 5.76 5.94 13.76", "I 0.55 0.60 13.61", "I 0.28 5.01 13.61", "I 3.59 3.29 13.40", "I -2.50 7.36 12.02"], "others": ["Si -2.03 5.02 16.23", "Si -2.34 4.58 13.70", "Si 5.29 0.00 11.32", "Si 2.69 7.68 11.31", "Si -2.58 4.52 11.27", "Si 5.34 6.14 11.25", "Si 7.99 1.54 11.20", "Si 0.03 0.15 11.20", "Si 0.06 5.95 11.18", "Si 5.24 3.07 11.13", "Si 2.71 4.54 11.11", "Si 2.56 1.59 10.96", "C 1.73 9.20 10.78", "C 4.48 7.70 10.76", "C -0.76 7.63 10.76", "C 1.85 6.13 10.70", "C 7.08 6.04 10.70", "C 7.03 3.05 10.69", "C 4.42 1.50 10.65", "C 4.48 4.65 10.61", "C 9.62 1.43 10.60", "C 1.87 3.13 10.55", "C -0.98 4.70 10.55", "C 1.69 0.14 10.52", "Si -0.90 1.55 8.82", "Si 7.10 0.01 8.80", "Si 4.46 7.72 8.80", "Si -0.90 7.66 8.80", "Si -3.52 6.15 8.78", "Si -0.89 4.58 8.77"]}, "beyond_DFT": {"method": "The RPA is exact exchange and the random-phase approximation's correlation on PBEsol's orbitals, in our DFT code, as single points without spin on the r²SCAN+rVV10 structures, and rSE adds renormalised single excitations. The slabs have one shifted k-point, or 2×2 where that needed a large correction, and 10 Å or more of vacuum, and the response a cutoff of 200 eV, with our DFT code's own corrections for the mesh and that cutoff. A 2×2 mesh moved three such energies by at most 2%, and six with large corrections by 1 to 22% (about 0.02 eV at most). 400 eV moved three on Si(100) by about 1%. These values haven't been checked against measurements.", "k_mesh": "1×1", "reaction": "H(surface) + HI(g) → I(surface) + H₂(g)", "mean_from_the_starting_surface_eV": {"RPA": 0.77, "RPA+rSE": 0.65}}, "run_times": ["r²SCAN+rVV10 relaxation of the starting surface in our DFT code, with other functionals' single points (120 atoms): 1,669 s on 16 vCPUs (Intel Xeon).", "r²SCAN+rVV10 relaxations of a gas in our DFT code, with other functionals' single points, 6 runs (2 to 5 atoms): 29 to 682 s each on 8 vCPUs (AMD EPYC, AMD EPYC 9755).", "relaxations with the treatment undone, on the learned potential PET-MAD-S (1.6): 142 s on 16 vCPUs (Intel Xeon).", "r²SCAN+rVV10 relaxations of the surfaces that products leave behind, in our DFT code, with other functionals' single points, 3 runs (115 to 118 atoms): 731 to 1,899 s each on 16 vCPUs (AMD EPYC, Intel Xeon).", "HSE06 single points in our DFT code, from r²SCAN+rVV10's states (120 atoms): 1,717 s on 32 vCPUs (Intel Xeon).", "HSE06 single points in our DFT code, from r²SCAN+rVV10's states, 2 runs (118 to 120 atoms): 40 to 106 s each on one H100.", "basin hopping on the learned potentials PET-MAD-XS and PET-MAD-S (1.6), 2 runs (120 atoms): 3,209 to 3,431 s each on 16 vCPUs (AMD EPYC, Intel Xeon).", "random changes to structures, with no calculation: 11 s on 4 vCPUs (Intel Xeon).", "relaxations with a learned potential, and not DFT, 2 runs (120 atoms): 1 to 24 s each on one shared H100.", "r²SCAN+rVV10 relaxations of a coverage's candidates in our DFT code, with other functionals' single points (120 atoms): 6,512 s on 16 vCPUs (Intel Xeon).", "the RPA on PBEsol's orbitals, in our DFT code, 3 runs (2 to 120 atoms): 11 to 66 s each on one H100.", "the RPA on PBEsol's orbitals, in our DFT code (2 atoms): 12 s on one H200."]}